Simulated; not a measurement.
{"formula": "Ti3SnO8", "space_group": "P2", "property": "surface energy and band edges", "of": {"face": "(1 1 -1)", "terminations": ["O, with O at 0.24 Å and O at 0.44 Å beneath it as cut", "O, with O at 0.33 Å and O at 0.59 Å beneath it as cut"]}, "method": {"name": "r²SCAN on a slab", "program": "dft"}, "notes": ["The cut breaks 9.1 Ti–O (1.86 to 2.16 Å) and 4.5 Sn–O (2.02 to 2.11 Å) bonds per nm², for the two new faces together.", "The slab's two sides differ, so its energy and stress are their means, and any pair of numbers is in the order of the terminations.", "The slab is bare and stoichiometric. A learned potential (PET-OMat) chose its cut.", "The values leave out spin–orbit coupling.", "The remaining notes are on the crystal's structure and ground state.", "The gap in r²SCAN is typically 20 to 30% too narrow, by our tests."], "caution": "Some of these results are doubtful; see the notes after them.", "values": {"mean_surface_energy_J_per_m2": null, "ionisation_energy_eV": null, "electron_affinity_eV": null}, "structure": {"cell": {"a": 4.599, "b": 5.589, "c": 4.97, "beta": 90.49}, "sites": [["Ti", "1a", 0, 0, 0], ["Ti", "1b", 0, 0.658, 0.5], ["Ti", "1c", 0.5, 0.5131, 0], ["Sn", "1d", 0.5, 0.1578, 0.5], ["O", "2e", 0.2188, 0.9296, 0.6772], ["O", "2e", 0.2324, 0.7054, 0.175], ["O", "2e", 0.2651, 0.2091, 0.155], ["O", "2e", 0.2694, 0.4453, 0.6739]], "relaxed_in": "r²SCAN", "starting_structure": "a calculated one from the Alexandria database", "slab": {"atoms": 72, "thickness_A": 17.4, "surface_cell": {"a": 6.74, "b": 7.24, "gamma": 115.4}}}, "ground_state": {"method": "r²SCAN", "program": "dft", "energy_above_hull_meV_per_atom": 23, "magnetic_order": "none"}, "notes_on_the_results": {"notes": ["As cut, the slab has an electric field inside, from a polar cut or from charge that passes between its sides, and it wasn't relaxed. Another termination of this face needn't have one. Such a field tilts a slab's levels, and makes its energy depend on its thickness. So its figures are unreliable, and none is given as a value."], "on_the_method": {"known_error": "None applies, since it gives no value."}}, "run_times": {"this_property": ["The learned potential PET-OMat, first guess at the structure, which DFT may not use (12 atoms): 7 s on 4 vCPUs (Intel Xeon).", "The learned potential PET-OMat, screening and relaxations of candidate slabs, 5 runs (at most 128 atoms): from 84 s (1 face) to 8.1 min (13 faces) on 16 vCPUs, summing to 15 min.", "r²SCAN single point, 17 runs: from 16 s (36 atoms, 25 k-points, cell with vacuum) to 3.7 min (72 atoms, 72 k-points, cell with vacuum) on 16 vCPUs (AMD EPYC), summing to 17 min.", "r²SCAN single point, 7 runs: from 11 s (12 atoms, 100 k-points) to 38 s (12 atoms, 81 k-points) on 4 vCPUs, summing to 2.6 min.", "r²SCAN relaxation in a fixed cell, 4 runs (12 k-points, cell with vacuum): from 13 s (36 atoms, 5 steps) to 47 s (60 atoms, 7 steps) on 16 vCPUs (AMD EPYC), summing to 2.2 min.", "r²SCAN single point with band energies, 2 runs (60 atoms, 20 k-points, bands at 38 k-points, cell with vacuum): 81 s each on 16 vCPUs (AMD EPYC).", "r²SCAN single point with band energies, 2 runs (12 atoms, bands at 1 k-point): 9 s (54 k-points) and 12 s (72 k-points) on 4 vCPUs (AMD EPYC).", "HSE06 single point with band energies (12 atoms, 72 k-points, bands at 2 k-points): 22 s on 16 vCPUs (AMD EPYC).", "HSE06 single point, 2 runs (36 atoms, 9 k-points, cell with vacuum): 9.2 to 10 min each on 16 vCPUs (AMD EPYC).", "Together these used 15 vCPU-hours.", "These runs were for 6 cuts of its faces together."]}}